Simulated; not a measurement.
{"formula": "Sm3Sb5O12", "space_group": "I-43m", "property": "lattice thermal conductivity", "of": {"temperature_K": 600}, "method": {"name": "the phonons' Boltzmann equation with three-phonon, four-phonon and isotope scattering, and wave-like tunnelling between branches, on forces from r²SCAN", "program": "Our DFT code, phono3py 4.13 and FourPhonon 1.3, with our own scripts for the force constants", "known_error": "In our tests near 300 K, some in PBEsol, crystals that were too anharmonic for this method or had imaginary modes came out at 0.3 to 4 times the measured value."}, "notes": ["The crystal is taken as perfectly ordered, and any mixing of its elements on one kind of site, as in a solid solution, would usually lower the conductivity, and greatly if their masses differ widely.", "An element's sites are numbered in the order in which the structure lists them.", "Wavevectors q are in the reciprocal axes of the conventional cell.", "Our tests of these vibrations against measurement had no crystal with a partly filled 4f shell in the core.", "The values leave out spin–orbit coupling.", "The remaining notes are on the crystal's structure and ground state.", "Sm is calculated as trivalent, with its 4f electrons held in the core, so their moment and levels are left out. Its PAW file is pslibrary's, regenerated with an added f projector that was set by agreement with VASP.", "Sm's empty 4f level may really lie below the conduction band, and narrow the gap.", "The gap in r²SCAN is usually too narrow, unless a real 4f level lies inside it.", "The ground state's values with spin–orbit coupling are our DFT code's without it, plus the changes that VASP finds in r²SCAN, since our DFT code can't add it with our PAW files that hold 4f electrons in the core."], "caution": "Some of these results are doubtful; see the notes after them.", "values": {"conductivity_W_per_m_K": null}, "structure": {"cell": {"a": 10.941}, "sites": [["Sm", "12d", 0.25, 0.5, 0], ["Sb", "8c", 0.2447, 0.2447, 0.2447], ["Sb", "12e", 0.2811, 0, 0], ["O", "24g", 0.0986, 0.0986, 0.3931], ["O", "24g", 0.1388, 0.1388, 0.6636]], "relaxed_in": "r²SCAN", "starting_structure": "a calculated one from the Materials Project"}, "ground_state": {"method": "r²SCAN", "program": "our DFT code", "energy_above_hull_meV_per_atom": 0, "magnetic_order_without_4f_moments": "none"}, "notes_on_the_results": {"notes": ["The conductivity isn't settled, since at 600 K the calculated widths of its phonons are on average 9.1% of their frequencies, and we trust this perturbation theory only up to 8%. The fitted force constants give no imaginary phonon.", "The solution itself came to 1.19 W/(m K), as a mean over directions. That and the figures below may be far off, and count as no values. In our tests, crystals that were too anharmonic mostly came out at 0.4 to 0.9 times their measured conductivities, but CuI at 4 times. The force constants were fitted to the forces in 36 randomly displaced supercells, with Born charges found by perturbation theory in our DFT code with r²SCAN.", "The heat capacity is 2.39 MJ/(m³ K). In displacements as large as classical thermal motion's, the cubic forces are 22% of the harmonic ones. The strongest bonds set that figure, which says little of a loosely held atom. Over all the modes, most of which carry little heat, the phonons' widths are on average 9.1% of their frequencies. Four-phonon collisions make 12% of the scattering of those that carry the heat.", "Half of the heat is carried by phonons below 37 cm⁻¹, and nine tenths below 154, in a spectrum that reaches 706. Half is carried by free paths of over 19 nm, in modes that hold 0.25% of the heat capacity. Half is carried by phonons that are faster than 2.4 km/s, and half by those that live longer than 6.4 ps. These medians follow whichever modes still carry the heat, so more scattering can raise them.", "By frequency, in steps of 50 cm⁻¹ from zero, the shares of the heat are 78, 8, 3, 2, 2, 1 and 1%, with 4% above 350. By branch, counted from the lowest at each wavevector, the first 6 carry 23, 34, 26, 0, 0 and 0%, and the other 114 together 16%.", "These are the 8 modes with the largest shares of the heat on this mesh of 125 wavevectors, each with its number of equivalent wavevectors, its frequency, speed and lifetime, and their joint share: branch 2 at q = (1/5, 1/5, 0), ×12, 24 cm⁻¹, 2.6 km/s, 17 ps, 21.7%; branch 3 at q = (1/5, 1/5, 0), ×12, 37 cm⁻¹, 4.0 km/s, 7.2 ps, 21.6%; branch 1 at q = (1/5, 1/5, 0), ×12, 21 cm⁻¹, 2.4 km/s, 13 ps, 13.7%; branch 2 at q = (2/5, 1/5, 1/5), ×24, 38 cm⁻¹, 2.1 km/s, 5.2 ps, 6.3%; branch 1 at q = (2/5, 1/5, 1/5), ×24, 37 cm⁻¹, 2.1 km/s, 3.7 ps, 4.6%; branch 3 at q = (2/5, 0, 0), ×6, 52 cm⁻¹, 3.3 km/s, 4.2 ps, 3.7%; branch 1 at q = (2/5, 0, 0), ×6, 29 cm⁻¹, 2.2 km/s, 6.0 ps, 2.3%; branch 2 at q = (2/5, 0, 0), ×6, 29 cm⁻¹, 2.2 km/s, 6.0 ps, 2.3%. The modes nearest Γ also stand for the longer waves that the mesh misses, so their shares, and those of the lowest frequencies, depend on the mesh.", "It would be 7% higher without four-phonon scattering, 8% higher with one isotope of each element, and the same by relaxation times. Tunnelling between modes gives 52% of it, or 0.61 W/(m K), which is left out of the shares of the heat above. Our own correction for the longest sound waves, which phono3py's mesh samples poorly, gives 13% of the conductivity. In grains of 100 nm, whose walls scatter every phonon, it is 1.06 W/(m K), or 89% as much. That includes 0.61 W/(m K) of tunnelling, which was calculated again with the walls' scattering added to the modes' widths. Of the heat in those grains, tunnelling aside, half is carried below 37 cm⁻¹ and nine tenths below 199, and the lowest three branches carry 79%. Tunnelling isn't calculated again for the mean values without four-phonon scattering and with one isotope of each element, but is held at 0.61 W/(m K).", "By the fitted force constants, the lowest optical mode at Γ is 60 cm⁻¹, with 58% of its kinetic energy on Sb (50% on Sb2) and 39% on Sm; and the lowest mode of the waves that double the cell, at N, is 43 cm⁻¹, moving the atoms mostly across the wavevector, with 51% of its kinetic energy on Sb (36% on Sb2 and 15% on Sb1), 37% on Sm and 12% on O. A mode can be low because its atoms are heavy, so these shares needn't show which atom is held most loosely.", "At 600 K its phonons are strongly damped. Heat then also shifts their frequencies, which is left out, and can change the value by a third or more. The 4f levels of Sm, which scatter phonons and hold heat in a real crystal, are left out.", "A separate calculation of its harmonic spectrum, by frozen waves, found no imaginary mode at its own wavevectors."]}, "run_times": {"this_property": ["Drawing of randomly displaced supercells: 3 s on 4 vCPUs (AMD EPYC).", "Our DFT code, r²SCAN single point, 40 runs: from 14 s (120 atoms, 2 k-points) to 73 s (200 atoms, 4 k-points) on 16 vCPUs (AMD EPYC), summing to 25 min.", "Our DFT code, r²SCAN DFPT permittivity and Born charges with their ground state (40 atoms, 3×3×3 k-mesh, 4×4×4 k-mesh for the field's response in a reduced basis): 6.5 min on 16 vCPUs (AMD EPYC).", "phono3py and FourPhonon, phonon Boltzmann transport with three-phonon scattering and randomly sampled four-phonon processes, after a fit of force constants to given forces (40 atoms, 125 three-phonon q-points): 2.6 min on 16 vCPUs (AMD EPYC).", "Together these used 9.1 vCPU-hours."]}}